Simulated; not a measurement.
{"material": "amorphous Mg₀.₆Al₀.₄O₁.₂ on Si", "family": "amorphous insulators on silicon, germanium and other cubic channels", "design": {"channel": "Si", "host": "Mg", "guest": "Al", "share": 0.4, "nitrogen": 0}, "what": "one periodic stack of amorphous Mg₀.₆Al₀.₄O₁.₂ and Si(001), with two interfaces", "formula": "Al26Mg39O94Si88", "method": "A stack is periodic, with two abrupt interfaces on Si(001), and has no native oxide, interlayer, hydrogen or fixed charge. The insulator has just enough extra anions to take the electrons of the faces' cut bonds. The insulator was melted and quenched between the faces by the learned potential PET-MAD, with every mass set to 25 u, under restraints that keep the channel whole, its back bonds free of anions, the anions apart and the film unpolarised. Then r²SCAN relaxed it for up to about eight steps at one k-point, with the channel's inner planes held, and lined up the two sides by the potentials at their atoms. The insulator's edges are medians over 6 cells of the glass alone, which PET-MAD quenched and r²SCAN relaxed. They are from PBE0 with 1/ε∞ of exact exchange, in one snapshot of PET-MAD's zero-point and 300 K vibrations. The channel's edges are HSE06's at r²SCAN's lattice, with the valence edge raised as spin–orbit coupling raises r²SCAN's. The code is our DFT code, but for the channel's lattice and spin–orbit shift and the glass's ε∞, which are VASP's.", "check_against_measurements": {"summary": "This method failed its check, against internal photoemission from one group on 12 channels and photoemission from seven groups on silicon. Between channels, a change in the insulator's conduction edge over the channel's valence edge was 0.68 eV off (root mean square), where 0.5 was allowed and predicting no change gives 0.70. A change of insulator was 0.69 eV off for electrons, against 0.64, and 0.87 for holes, against 0.92. Without silica, both were about twice as far off as predicting no change. Against internal photoemission, the conduction edges of insulators other than silica lay 0.5 eV too low on silicon, on average, and 0.5 eV too high on germanium. Barriers for holes were 0.7 eV too high on average, and Al₂O₃'s and HfO₂'s on silicon 0.9 to 2.3 eV too high. Nine of the alloy channels weren't compared, SiGe among them. The channel's gap, which the barrier for electrons subtracts, is unchecked, as are the density, the permittivity and the bonds.", "properties": {}}, "caveats": ["The potential feels no long-range field, and it sets where the ions near the interface end up, and so the interface's dipole. Melting eight pairs again in r²SCAN moved their mean barriers by up to 0.7 eV, and the standard errors leave that out.", "A stack has a gap if r²SCAN gives it over 0.3 eV at its one k-point. The others are averaged in, and the mean is unsound if they are the majority.", "By our own rule, a cell is partly crystallised if its cations' strongest Bragg peak is over half a perfect crystal's. Glassy ones have 0.15 to 0.4 of it, and some lie between.", "The hybrid's gaps of these glasses can miss those of real films by about 2 eV either way. Silica's is 9.9 eV against a measured 8.9 (Afanas'ev and Stesmans, 2000)."], "against_photoemission": "This very pair wasn't compared. In the check's MgO on Si, the insulator's conduction edge over the channel's valence edge is 0.80 eV below one group's measured value, and the barrier for holes is 0.31 eV above what follows from that group's gap of the insulator. This design may miss by another amount.", "this_stack": {"electron_barrier_ev": 1.688, "hole_barrier_ev": 3.594, "r2scan_gap_at_one_k_point_ev": 1.26}, "mean_of_all_stacks": {"electron_barrier_ev": 1.496, "hole_barrier_ev": 3.786, "percent_with_a_gap": 90.0}, "partly_crystallised": false, "strongest_bragg_peak_of_the_cations": 0.166, "mean_atom_of_the_channel_faces": {"bonds_to_insulator_anions": 2.0, "bonds_to_insulator_cations": 0.062, "bonds_along_the_face": 0.0, "share_with_under_four_bonds": 0.0}, "largest_force_left_ev_angstrom": 0.194, "quench_ps": 14.4, "structure_from_learned_potential": {"lattice_angstrom": [[10.88, 0.0, 0.0], [0.0, 10.88, 0.0], [0.0, 0.0, 32.403]], "sites_fractional": [["Si", 0.0221, 0.0063, 0.415], ["Si", 0.2213, 0.2185, 0.4213], ["Si", 0.9659, 0.4826, 0.4256], ["Si", 0.2754, 0.7729, 0.409], ["Si", 0.4788, 0.9744, 0.4207], ["Si", 0.7594, 0.2787, 0.4165], ["Si", 0.5157, 0.527, 0.4123], ["Si", 0.7313, 0.7209, 0.4268], ["Si", 0.1182, 0.3755, 0.3836], ["Si", 0.3751, 0.1243, 0.3801], ["Si", 0.1311, 0.8806, 0.3708], ["Si", 0.3811, 0.6313, 0.3703], ["Si", 0.6268, 0.3837, 0.3736], ["Si", 0.8742, 0.1273, 0.3798], ["Si", 0.632, 0.8719, 0.3826], ["Si", 0.8707, 0.6231, 0.3799], ["Si", 0.0003, 0.2519, 0.3372], ["Si", 0.2576, 0.0069, 0.3333], ["Si", 0.997, 0.7479, 0.3361], ["Si", 0.2458, 0.4955, 0.3371], ["Si", 0.4985, 0.2502, 0.3366], ["Si", 0.7509, 0.9996, 0.338], ["Si", 0.5101, 0.7587, 0.3341], ["Si", 0.7533, 0.5057, 0.3338], ["Si", 0.125, 0.125, 0.2938], ["Si", 0.375, 0.375, 0.2938], ["Si", 0.125, 0.625, 0.2938], ["Si", 0.375, 0.875, 0.2938], ["Si", 0.625, 0.125, 0.2938], ["Si", 0.875, 0.375, 0.2938], ["Si", 0.625, 0.625, 0.2938], ["Si", 0.875, 0.875, 0.2938], ["Si", 0.0, 0.0, 0.2518], ["Si", 0.25, 0.25, 0.2518], ["Si", 0.0, 0.5, 0.2518], ["Si", 0.25, 0.75, 0.2518], ["Si", 0.5, 0.0, 0.2518], ["Si", 0.75, 0.25, 0.2518], ["Si", 0.5, 0.5, 0.2518], ["Si", 0.75, 0.75, 0.2518], ["Si", 0.125, 0.375, 0.2098], ["Si", 0.375, 0.125, 0.2098], ["Si", 0.125, 0.875, 0.2098], ["Si", 0.375, 0.625, 0.2098], ["Si", 0.625, 0.375, 0.2098], ["Si", 0.875, 0.125, 0.2098], ["Si", 0.625, 0.875, 0.2098], ["Si", 0.875, 0.625, 0.2098], ["Si", 0.0, 0.25, 0.1679], ["Si", 0.25, 0.0, 0.1679], ["Si", 0.0, 0.75, 0.1679], ["Si", 0.25, 0.5, 0.1679], ["Si", 0.5, 0.25, 0.1679], ["Si", 0.75, 0.0, 0.1679], ["Si", 0.5, 0.75, 0.1679], ["Si", 0.75, 0.5, 0.1679], ["Si", 0.125, 0.125, 0.1259], ["Si", 0.375, 0.375, 0.1259], ["Si", 0.125, 0.625, 0.1259], ["Si", 0.375, 0.875, 0.1259], ["Si", 0.625, 0.125, 0.1259], ["Si", 0.875, 0.375, 0.1259], ["Si", 0.625, 0.625, 0.1259], ["Si", 0.875, 0.875, 0.1259], ["Si", 0.9988, 0.0024, 0.081], ["Si", 0.2525, 0.2449, 0.0841], ["Si", 0.9972, 0.5051, 0.0846], ["Si", 0.2435, 0.7513, 0.0828], ["Si", 0.499, 0.0065, 0.083], ["Si", 0.7501, 0.2481, 0.0801], ["Si", 0.5, 0.5039, 0.0838], ["Si", 0.7469, 0.7513, 0.0828], ["Si", 0.123, 0.3728, 0.0469], ["Si", 0.3764, 0.1285, 0.0375], ["Si", 0.1187, 0.8722, 0.0375], ["Si", 0.3713, 0.6272, 0.0418], ["Si", 0.6228, 0.3843, 0.0396], ["Si", 0.8823, 0.1269, 0.0342], ["Si", 0.6258, 0.8852, 0.0413], ["Si", 0.8753, 0.6288, 0.0404], ["Si", 0.0032, 0.2795, 0.9952], ["Si", 0.2674, 0.9785, 0.9981], ["Si", 0.9696, 0.768, 0.9932], ["Si", 0.2514, 0.483, 0.0044], ["Si", 0.4701, 0.2901, 0.9972], ["Si", 0.7655, 0.9828, 0.9936], ["Si", 0.4826, 0.7717, 0.0032], ["Si", 0.7834, 0.4786, 0.9978], ["Mg", 0.1988, 0.3719, 0.7594], ["O", 0.7156, 0.9501, 0.7775], ["Mg", 0.308, 0.8705, 0.9243], ["Mg", 0.619, 0.1524, 0.9193], ["O", 0.3355, 0.18, 0.8122], ["O", 0.1946, 0.7853, 0.8837], ["O", 0.6084, 0.2723, 0.7247], ["O", 0.829, 0.0976, 0.5912], ["Al", 0.2543, 0.6533, 0.4963], ["O", 0.7379, 0.0516, 0.6952], ["O", 0.2334, 0.4954, 0.508], ["O", 0.023, 0.3157, 0.6135], ["O", 0.7549, 0.323, 0.5534], ["Mg", 0.0644, 0.5608, 0.5427], ["Mg", 0.8491, 0.9017, 0.6856], ["O", 0.2879, 0.803, 0.5856], ["Al", 0.7634, 0.4817, 0.569], ["Mg", 0.9043, 0.2035, 0.6385], ["O", 0.478, 0.855, 0.8137], ["Al", 0.7178, 0.0624, 0.8189], ["O", 0.8613, 0.8696, 0.9808], ["O", 0.0724, 0.3473, 0.7163], ["Mg", 0.5649, 0.2978, 0.558], ["Mg", 0.317, 0.4568, 0.5668], ["Mg", 0.986, 0.7496, 0.7718], ["O", 0.8647, 0.1171, 0.8237], ["Mg", 0.9221, 0.4408, 0.7011], ["O", 0.1259, 0.7218, 0.5198], ["Mg", 0.1767, 0.8835, 0.5482], ["O", 0.9373, 0.8171, 0.6385], ["O", 0.9544, 0.8917, 0.7336], ["Mg", 0.1184, 0.4493, 0.641], ["O", 0.7958, 0.7594, 0.4707], ["O", 0.5342, 0.5508, 0.898], ["Mg", 0.6278, 0.4168, 0.9245], ["Mg", 0.1243, 0.1081, 0.9118], ["O", 0.7717, 0.5199, 0.7256], ["Al", 0.0791, 0.8986, 0.8639], ["O", 0.5244, 0.014, 0.4687], ["O", 0.1048, 0.0624, 0.6007], ["Al", 0.4126, 0.8872, 0.7652], ["O", 0.3764, 0.5986, 0.8291], ["Al", 0.4411, 0.0077, 0.5218], ["O", 0.7265, 0.7407, 0.8962], ["O", 0.6871, 0.955, 0.8577], ["O", 0.0248, 0.9576, 0.5311], ["O", 0.4929, 0.3386, 0.61], ["O", 0.6667, 0.567, 0.5355], ["O", 0.7483, 0.4045, 0.8112], ["Mg", 0.3451, 0.7599, 0.8479], ["O", 0.6302, 0.643, 0.7803], ["Al", 0.2193, 0.3672, 0.9313], ["O", 0.5505, 0.1296, 0.5345], ["O", 0.5463, 0.2766, 0.955], ["O", 0.9762, 0.9104, 0.4497], ["Mg", 0.6593, 0.8061, 0.815], ["O", 0.2843, 0.0062, 0.5184], ["O", 0.2405, 0.6779, 0.6664], ["O", 0.4732, 0.105, 0.8871], ["O", 0.4514, 0.4001, 0.5256], ["Mg", 0.0616, 0.7264, 0.6768], ["Mg", 0.935, 0.0025, 0.7838], ["Mg", 0.3508, 0.0932, 0.7032], ["O", 0.304, 0.1483, 0.6477], ["Mg", 0.4466, 0.6033, 0.7767], ["Mg", 0.5123, 0.9519, 0.865], ["Mg", 0.1352, 0.9195, 0.737], ["O", 0.3729, 0.871, 0.4296], ["O", 0.2568, 0.2429, 0.8989], ["Al", 0.2714, 0.6647, 0.72], ["Al", 0.2156, 0.0743, 0.8048], ["O", 0.8643, 0.3726, 0.4351], ["O", 0.491, 0.0025, 0.7349], ["O", 0.4042, 0.6898, 0.5123], ["Al", 0.1066, 0.2206, 0.581], ["O", 0.8874, 0.3731, 0.9876], ["Mg", 0.8736, 0.6388, 0.6243], ["Mg", 0.6326, 0.6565, 0.7153], ["O", 0.2767, 0.2606, 0.4657], ["O", 0.4552, 0.807, 0.8953], ["O", 0.4269, 0.6218, 0.5946], ["Mg", 0.4821, 0.2066, 0.7673], ["Al", 0.3777, 0.2143, 0.8642], ["Al", 0.3442, 0.2827, 0.6232], ["O", 0.7812, 0.0862, 0.509], ["Mg", 0.1314, 0.6192, 0.9124], ["Mg", 0.9426, 0.9433, 0.5881], ["O", 0.1694, 0.5072, 0.9632], ["O", 0.4342, 0.4774, 0.4511], ["O", 0.6162, 0.6198, 0.4378], ["Al", 0.0264, 0.1949, 0.725], ["O", 0.0863, 0.2632, 0.9528], ["Al", 0.4059, 0.4981, 0.8693], ["Mg", 0.7841, 0.6975, 0.5298], ["O", 0.6935, 0.2901, 0.8884], ["Al", 0.6486, 0.9538, 0.727], ["O", 0.0966, 0.1078, 0.7664], ["O", 0.2235, 0.0085, 0.9514], ["Al", 0.9794, 0.5162, 0.8298], ["Mg", 0.03, 0.7382, 0.4666], ["Mg", 0.8069, 0.9175, 0.9045], ["Mg", 0.1233, 0.0896, 0.5036], ["Al", 0.4276, 0.7586, 0.5617], ["Mg", 0.3899, 0.4103, 0.7016], ["Al", 0.7497, 0.2023, 0.7136], ["O", 0.0413, 0.3919, 0.8048], ["O", 0.4713, 0.3544, 0.8511], ["O", 0.5164, 0.8938, 0.5527], ["O", 0.2658, 0.4865, 0.8955], ["O", 0.7144, 0.024, 0.9484], ["Mg", 0.6839, 0.9877, 0.5647], ["Mg", 0.8574, 0.6293, 0.9168], ["Al", 0.6386, 0.1242, 0.4877], ["O", 0.372, 0.8664, 0.9839], ["Mg", 0.6694, 0.4118, 0.6894], ["O", 0.6121, 0.1815, 0.8097], ["Mg", 0.5357, 0.5146, 0.6265], ["O", 0.6615, 0.2332, 0.451], ["Mg", 0.5295, 0.5558, 0.501], ["O", 0.1192, 0.1094, 0.4382], ["O", 0.014, 0.8639, 0.8159], ["O", 0.9993, 0.7009, 0.9498], ["Al", 0.8559, 0.1928, 0.5466], ["O", 0.7189, 0.5232, 0.6199], ["O", 0.532, 0.5249, 0.6873], ["O", 0.9824, 0.9621, 0.9009], ["O", 0.4035, 0.7442, 0.7394], ["O", 0.9955, 0.5592, 0.4667], ["O", 0.2562, 0.2835, 0.5757], ["O", 0.3076, 0.5188, 0.7423], ["O", 0.0156, 0.2137, 0.5344], ["O", 0.8952, 0.6109, 0.7961], ["O", 0.9859, 0.5639, 0.8794], ["O", 0.0224, 0.118, 0.6771], ["Mg", 0.8958, 0.2773, 0.8027], ["O", 0.2694, 0.9447, 0.777], ["Al", 0.1609, 0.065, 0.6518], ["O", 0.7472, 0.5247, 0.9517], ["O", 0.2217, 0.9656, 0.6884], ["O", 0.8002, 0.8586, 0.5534], ["Al", 0.5758, 0.7022, 0.9133], ["O", 0.5544, 0.7089, 0.9662], ["O", 0.2954, 0.4135, 0.6499], ["Al", 0.3416, 0.3918, 0.4862], ["O", 0.1299, 0.7265, 0.7355], ["O", 0.3416, 0.2579, 0.7318], ["Al", 0.2748, 0.6654, 0.615], ["O", 0.1774, 0.5566, 0.5909], ["O", 0.9892, 0.5638, 0.6631], ["O", 0.8772, 0.206, 0.747], ["Mg", 0.8744, 0.9289, 0.5013], ["Al", 0.6348, 0.3152, 0.8401], ["O", 0.8089, 0.3056, 0.6754], ["O", 0.1753, 0.0301, 0.855], ["O", 0.6876, 0.817, 0.7017], ["O", 0.2069, 0.7014, 0.4464], ["O", 0.3441, 0.3738, 0.9809], ["Al", 0.7563, 0.538, 0.7796], ["O", 0.8957, 0.5803, 0.5633]]}, "structure_after_r2scan": {"lattice_angstrom": [[10.88, 0.0, 0.0], [0.0, 10.88, 0.0], [0.0, 0.0, 32.403]], "sites_fractional": [["Si", 0.0244, 0.006, 0.416], ["Si", 0.2259, 0.2145, 0.4213], ["Si", 0.9676, 0.4839, 0.4281], ["Si", 0.2764, 0.7675, 0.4112], ["Si", 0.4771, 0.9705, 0.4209], ["Si", 0.7643, 0.2764, 0.4202], ["Si", 0.5194, 0.5262, 0.4137], ["Si", 0.7337, 0.7186, 0.4275], ["Si", 0.1196, 0.3747, 0.3855], ["Si", 0.3755, 0.1203, 0.3794], ["Si", 0.1297, 0.8743, 0.3726], ["Si", 0.3822, 0.6283, 0.3715], ["Si", 0.6287, 0.3784, 0.3762], ["Si", 0.8752, 0.1264, 0.3812], ["Si", 0.6329, 0.8703, 0.3835], ["Si", 0.8718, 0.62, 0.3809], ["Si", 0.0011, 0.2522, 0.3379], ["Si", 0.2547, 0.0025, 0.3337], ["Si", 0.9956, 0.7456, 0.3363], ["Si", 0.2454, 0.4944, 0.3375], ["Si", 0.4992, 0.2495, 0.3368], ["Si", 0.7511, 0.9997, 0.3383], ["Si", 0.5093, 0.7575, 0.3346], ["Si", 0.7516, 0.5029, 0.3347], ["Si", 0.125, 0.125, 0.2938], ["Si", 0.375, 0.375, 0.2938], ["Si", 0.125, 0.625, 0.2938], ["Si", 0.375, 0.875, 0.2938], ["Si", 0.625, 0.125, 0.2938], ["Si", 0.875, 0.375, 0.2938], ["Si", 0.625, 0.625, 0.2938], ["Si", 0.875, 0.875, 0.2938], ["Si", 0.0, 0.0, 0.2518], ["Si", 0.25, 0.25, 0.2518], ["Si", 0.0, 0.5, 0.2518], ["Si", 0.25, 0.75, 0.2518], ["Si", 0.5, 0.0, 0.2518], ["Si", 0.75, 0.25, 0.2518], ["Si", 0.5, 0.5, 0.2518], ["Si", 0.75, 0.75, 0.2518], ["Si", 0.125, 0.375, 0.2098], ["Si", 0.375, 0.125, 0.2098], ["Si", 0.125, 0.875, 0.2098], ["Si", 0.375, 0.625, 0.2098], ["Si", 0.625, 0.375, 0.2098], ["Si", 0.875, 0.125, 0.2098], ["Si", 0.625, 0.875, 0.2098], ["Si", 0.875, 0.625, 0.2098], ["Si", 0.0, 0.25, 0.1679], ["Si", 0.25, 0.0, 0.1679], ["Si", 0.0, 0.75, 0.1679], ["Si", 0.25, 0.5, 0.1679], ["Si", 0.5, 0.25, 0.1679], ["Si", 0.75, 0.0, 0.1679], ["Si", 0.5, 0.75, 0.1679], ["Si", 0.75, 0.5, 0.1679], ["Si", 0.125, 0.125, 0.1259], ["Si", 0.375, 0.375, 0.1259], ["Si", 0.125, 0.625, 0.1259], ["Si", 0.375, 0.875, 0.1259], ["Si", 0.625, 0.125, 0.1259], ["Si", 0.875, 0.375, 0.1259], ["Si", 0.625, 0.625, 0.1259], ["Si", 0.875, 0.875, 0.1259], ["Si", 1.0, 0.0002, 0.0813], ["Si", 0.2511, 0.2448, 0.0848], ["Si", 0.9965, 0.5043, 0.0849], ["Si", 0.2457, 0.7492, 0.0831], ["Si", 0.5, 0.0033, 0.084], ["Si", 0.7528, 0.2466, 0.0818], ["Si", 0.4999, 0.5031, 0.0842], ["Si", 0.7459, 0.7524, 0.0833], ["Si", 0.1218, 0.3722, 0.0472], ["Si", 0.3741, 0.1223, 0.0403], ["Si", 0.1177, 0.8661, 0.0385], ["Si", 0.3722, 0.6252, 0.0415], ["Si", 0.6251, 0.3791, 0.0428], ["Si", 0.8813, 0.1261, 0.0357], ["Si", 0.6256, 0.8854, 0.0411], ["Si", 0.8699, 0.6255, 0.0417], ["Si", 0.9965, 0.2787, 0.9973], ["Si", 0.2684, 0.9714, 0.0008], ["Si", 0.9639, 0.7629, 0.9952], ["Si", 0.2564, 0.4753, 0.005], ["Si", 0.4739, 0.2802, 0.0033], ["Si", 0.7676, 0.9849, 0.9941], ["Si", 0.4863, 0.7683, 0.0031], ["Si", 0.7753, 0.4755, 0.9996], ["Mg", 0.2344, 0.3105, 0.7629], ["O", 0.7181, 0.9186, 0.7816], ["Mg", 0.2932, 0.8579, 0.9265], ["Mg", 0.596, 0.1361, 0.9218], ["O", 0.3078, 0.1723, 0.8112], ["O", 0.18, 0.7646, 0.8883], ["O", 0.6231, 0.2356, 0.7261], ["O", 0.83, 0.0661, 0.5952], ["Al", 0.2662, 0.6397, 0.499], ["O", 0.7437, 0.0119, 0.6982], ["O", 0.2396, 0.4803, 0.5091], ["O", 0.0253, 0.2799, 0.6132], ["O", 0.7585, 0.2937, 0.5566], ["Mg", 0.0778, 0.5433, 0.5435], ["Mg", 0.8509, 0.8582, 0.6891], ["O", 0.2925, 0.782, 0.5925], ["Al", 0.7755, 0.4523, 0.57], ["Mg", 0.9136, 0.1699, 0.6413], ["O", 0.4814, 0.8286, 0.8173], ["Al", 0.7003, 0.027, 0.822], ["O", 0.8626, 0.8708, 0.9856], ["O", 0.0747, 0.3095, 0.733], ["Mg", 0.5663, 0.2808, 0.5591], ["Mg", 0.325, 0.428, 0.5676], ["Mg", 0.9888, 0.7138, 0.7784], ["O", 0.8476, 0.0759, 0.8353], ["Mg", 0.9391, 0.409, 0.7084], ["O", 0.1429, 0.7043, 0.5256], ["Mg", 0.1781, 0.8688, 0.5572], ["O", 0.9404, 0.7776, 0.6423], ["O", 0.9556, 0.8492, 0.7375], ["Mg", 0.1201, 0.4188, 0.6378], ["O", 0.796, 0.7556, 0.4722], ["O", 0.4885, 0.5213, 0.9085], ["Mg", 0.6117, 0.3991, 0.9277], ["Mg", 0.1254, 0.0957, 0.9144], ["O", 0.7806, 0.487, 0.7292], ["Al", 0.0766, 0.881, 0.8679], ["O", 0.5199, 0.0073, 0.4697], ["O", 0.1082, 0.0266, 0.6032], ["Al", 0.417, 0.8529, 0.7686], ["O", 0.3723, 0.5846, 0.8323], ["Al", 0.4337, 0.9948, 0.523], ["O", 0.6834, 0.68, 0.8836], ["O", 0.674, 0.9336, 0.8647], ["O", 0.0162, 0.9094, 0.5352], ["O", 0.484, 0.3222, 0.6099], ["O", 0.6796, 0.5374, 0.5368], ["O", 0.729, 0.3691, 0.8122], ["Mg", 0.3279, 0.7452, 0.8485], ["O", 0.6311, 0.6069, 0.7835], ["Al", 0.1852, 0.3585, 0.9263], ["O", 0.5429, 0.1162, 0.536], ["O", 0.5429, 0.2575, 0.9603], ["O", 0.9912, 0.9235, 0.4569], ["Mg", 0.6537, 0.7578, 0.8283], ["O", 0.2756, 0.9853, 0.521], ["O", 0.2464, 0.6424, 0.6709], ["O", 0.4551, 0.0879, 0.8869], ["O", 0.4573, 0.3844, 0.5262], ["Mg", 0.0667, 0.6882, 0.6816], ["Mg", 0.92, 0.968, 0.7864], ["Mg", 0.3613, 0.0535, 0.7017], ["O", 0.3117, 0.1113, 0.6471], ["Mg", 0.4504, 0.5697, 0.7815], ["Mg", 0.4993, 0.9296, 0.8683], ["Mg", 0.1369, 0.8856, 0.7407], ["O", 0.3714, 0.8684, 0.4313], ["O", 0.2457, 0.2307, 0.9005], ["Al", 0.2759, 0.6255, 0.7247], ["Al", 0.214, 0.0408, 0.8072], ["O", 0.8657, 0.3742, 0.439], ["O", 0.4964, 0.9684, 0.7381], ["O", 0.4142, 0.6722, 0.5171], ["Al", 0.109, 0.1837, 0.5805], ["O", 0.8847, 0.3758, 0.9896], ["Mg", 0.8829, 0.6007, 0.6271], ["Mg", 0.6367, 0.6185, 0.7192], ["O", 0.2923, 0.2525, 0.4641], ["O", 0.4329, 0.7871, 0.8974], ["O", 0.439, 0.6064, 0.5996], ["Mg", 0.4984, 0.166, 0.7632], ["Al", 0.3591, 0.197, 0.8636], ["Al", 0.3408, 0.2526, 0.6244], ["O", 0.7704, 0.0585, 0.5141], ["Mg", 0.1111, 0.6092, 0.9149], ["Mg", 0.9322, 0.9021, 0.5908], ["O", 0.1779, 0.4939, 0.9623], ["O", 0.4401, 0.4769, 0.4533], ["O", 0.6201, 0.6175, 0.4395], ["Al", 0.0264, 0.1574, 0.7322], ["O", 0.0704, 0.2588, 0.953], ["Al", 0.3794, 0.4766, 0.8711], ["Mg", 0.7952, 0.6692, 0.5303], ["O", 0.6732, 0.2704, 0.8903], ["Al", 0.654, 0.9159, 0.7307], ["O", 0.0932, 0.0597, 0.7705], ["O", 0.2211, 0.0018, 0.9546], ["Al", 0.9658, 0.478, 0.8398], ["Mg", 0.0467, 0.7417, 0.4744], ["Mg", 0.8247, 0.9953, 0.8951], ["Mg", 0.1047, 0.0405, 0.5013], ["Al", 0.4306, 0.7434, 0.5662], ["Mg", 0.3973, 0.3789, 0.7014], ["Al", 0.7614, 0.1617, 0.7168], ["O", 0.0097, 0.3367, 0.8261], ["O", 0.4525, 0.336, 0.851], ["O", 0.5098, 0.8828, 0.5552], ["O", 0.2262, 0.4695, 0.8886], ["O", 0.7252, 0.0331, 0.9484], ["Mg", 0.6783, 0.9622, 0.5663], ["Mg", 0.8304, 0.624, 0.9166], ["Al", 0.6352, 0.1115, 0.4902], ["O", 0.3721, 0.8615, 0.9855], ["Mg", 0.685, 0.3768, 0.692], ["O", 0.5984, 0.1493, 0.813], ["Mg", 0.5485, 0.4905, 0.6279], ["O", 0.6754, 0.2245, 0.4566], ["Mg", 0.5387, 0.5413, 0.5036], ["O", 0.1238, 0.1074, 0.4382], ["O", 0.0045, 0.8381, 0.8219], ["O", 0.9836, 0.6929, 0.9519], ["Al", 0.8544, 0.1608, 0.5503], ["O", 0.7307, 0.4883, 0.6216], ["O", 0.5431, 0.4871, 0.6886], ["O", 0.9946, 0.9673, 0.9041], ["O", 0.4054, 0.7093, 0.7438], ["O", 0.997, 0.5624, 0.4695], ["O", 0.2547, 0.2563, 0.5771], ["O", 0.3204, 0.4786, 0.7461], ["O", 0.013, 0.1695, 0.5356], ["O", 0.8982, 0.569, 0.8007], ["O", 0.9642, 0.5476, 0.8862], ["O", 0.033, 0.0936, 0.6816], ["Mg", 0.8747, 0.2374, 0.811], ["O", 0.2736, 0.909, 0.7819], ["Al", 0.1656, 0.0337, 0.6545], ["O", 0.7304, 0.5143, 0.9536], ["O", 0.2246, 0.9341, 0.6918], ["O", 0.7901, 0.8274, 0.5572], ["Al", 0.5465, 0.6734, 0.9129], ["O", 0.5598, 0.713, 0.9649], ["O", 0.2853, 0.3718, 0.6549], ["Al", 0.3502, 0.3825, 0.4859], ["O", 0.1347, 0.6879, 0.7412], ["O", 0.3601, 0.2173, 0.7297], ["Al", 0.2841, 0.6397, 0.6191], ["O", 0.19, 0.5303, 0.5933], ["O", 0.9978, 0.5251, 0.6668], ["O", 0.876, 0.1496, 0.7553], ["Mg", 0.8627, 0.9051, 0.504], ["Al", 0.6145, 0.2894, 0.8418], ["O", 0.8302, 0.2694, 0.6825], ["O", 0.1919, 0.9969, 0.8586], ["O", 0.6892, 0.7791, 0.7056], ["O", 0.2156, 0.6982, 0.4508], ["O", 0.3577, 0.3707, 0.9901], ["Al", 0.7571, 0.5029, 0.783], ["O", 0.9084, 0.5509, 0.5656]]}, "definitions": "The barrier for holes is the channel's valence edge less the insulator's, and that for electrons is the insulator's conduction edge less the channel's. By our own rule, the glass's valence edge passes over one filled level for every 20 anions, which in oxides usually puts it 0.2 to 0.7 eV under the highest, and with nitrogen can put it further. Its conduction edge passes over up to as many empty levels that are spread over fewer than ten atoms.", "run_times": ["r²SCAN and HSE06 on the channel's crystal in our DFT code (8 atoms): 26 s on 16 vCPUs (Intel Xeon).", "melt, quench and vibrations of the glass with PET-MAD, 6 runs (132 atoms): 1,480 to 3,333 s each on 4 vCPUs (AMD EPYC, Intel Xeon).", "r²SCAN relaxation of the glass in our DFT code, 6 runs (132 atoms): 103 to 296 s each on 16 vCPUs (AMD EPYC).", "levels of the glass in our DFT code, once with HSE06 and twice with dielectric-dependent PBE0, 6 runs (132 atoms): 271 to 443 s each on 16 vCPUs (AMD EPYC).", "melt and quench of the insulator on the channel with PET-MAD, 10 runs (247 atoms): 664 to 3,543 s each on 16 vCPUs (AMD EPYC, Intel Xeon).", "r²SCAN relaxation of the stack in our DFT code, 10 runs (247 atoms): 98 to 469 s each on 16 vCPUs (AMD EPYC, Intel Xeon)."]}